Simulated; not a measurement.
{"formula": "KTaO3", "space_group": "Pm-3m", "property": "each d shell's own U and V, and the gap and moments with them", "method": {"name": "linear response for U and V, starting from the crystal as relaxed in r²SCAN", "program": "dft", "settings": {"element": "Ta"}, "run_in": "PBEsol+U+V", "as_run": ["The DFT code calculated U and V by linear response in PBEsol, without spin and with no atom moved, and repeated that until they were self-consistent."], "by_quantity": ["band gap: PBEsol with its own U and V"], "in_general": "U, the repulsion within a d shell, and V, that with the ligands' p shells, come from their occupations' response to shifted levels, self-consistently in PBEsol, on the ground state's structure and magnetic order. A U belongs to its functional and orbitals, here the 2+ ions'. Gaps missed measured ones by 0.7 eV on average. A 3d oxide's valence top can be falsely O p, as in LiCoO₂. The DFT code calculates the states, their responses and each U and V. Our own scripts take means, gaps and orbitals' shares from its outputs, and the middle of any V that it gives only as a range.", "caveats": ["U and V are calculated, but the orbitals on which they act were chosen here partly for giving gaps nearer to some measured ones, perhaps including this crystal's."]}, "notes": ["The DFT code calculated U and V by linear response in PBEsol, without spin and with no atom moved, and repeated that until they were self-consistent."], "structure": {"cell": {"a": 3.99}, "sites": [["K", "1a", 0, 0, 0], ["Ta", "1b", 0.5, 0.5, 0.5], ["O", "3c", 0, 0.5, 0.5]], "relaxed_in": "r²SCAN", "starting_structure": "a measured one from the Crystallography Open Database"}, "values": {"mean_U_by_linear_response_in_eV": 3.96, "mean_V_to_the_ligands_by_linear_response_in_eV": 1.29, "band_gap_by_PBEsol+U+V_in_eV": 2.84, "largest_moment_of_an_atom_by_PBEsol+U+V_in_μB": 0, "d_share_of_the_valence-band_top_by_PBEsol+U+V_in_%": 0}, "notes_on_the_results": {"notes": ["U: Ta 3.96 eV. V: Ta–O 1.29 eV at 2.00 Å.", "Raising the d levels of one Ta atom drives electrons out of its shell at 0.345 per eV with the potential held, and at 0.166 once the other electrons have responded. U is roughly the difference of those two rates' reciprocals.", "Occupations of the natural d orbitals, out of 1: Ta, 2.67 electrons, 0.32 × 2, 0.23 × 3 of each spin.", "Band gap: U and V give 2.84 eV, the same U alone gives 2.62 eV, and plain PBEsol gives 2.05 eV.", "Within 0.3 eV of the k-mesh's band edges, the valence band is 98% O p, and the conduction band 99% Ta d. Here d is counted on the 2+ ions' orbitals."]}, "run_times": {"this_calculation": ["PBEsol+U+V self-consistent Hubbard parameters by DFPT with ground states and bands (5 atoms, 3×3×3 k-mesh, 3×3×3 q-mesh): 24 s on 4 vCPUs (AMD EPYC)."]}}